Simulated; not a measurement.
{"formula": "SiC", "crystal": "4H-SiC", "space_group": "P6_3mc", "property": "how much a point defect lowers the lattice thermal conductivity", "of": {"defect": "La on Si's site", "site": "2a (0, 0, 0)", "charge": 0, "unpaired_electrons": 1, "guest's_distance_from_that_site_in_r²SCAN_Å": 0.16, "masses_amu": {"La": 138.9, "Si": 28.1}, "1e20_per_cm3_as_percent_of_the_atoms": 0.1}, "series": ["Defects on Si's site in 4H-SiC, at a charge of 0, as scatterers of heat", "La on Si's site in 4H-SiC, at each charge, as a scatterer of heat", "La on Si's site in different crystals, at a charge of 0, as a scatterer of heat"], "method": {"programs": "VASP 6.6.1 for the forces, phono3py 4.13 for three-phonon scattering and the Boltzmann equation, FourPhonon 1.3 for four-phonon scattering, and our own scripts for the sum over the three lowest branches, isotope scattering (by Tamura's formula), relaxations, force constants and T-matrix", "steps": ["The defect's spin and starting structure were taken from a separate search of ours in VASP, among several structures. By that search's energies in r²SCAN, set against HSE06's band edges, this is its stable charge for Fermi levels from 0.76 to 1.3 eV above the valence-band top, in a gap of 3.14 eV.", "It was relaxed in r²SCAN in supercells of 72 and 256 sites, and from r²SCAN's structure in HSE06 and in PBEsol in 72, each at that method's own lattice constants, with its spin held. Since one k-point can distort a defect in the small supercell, r²SCAN relaxed it there with 3 symmetric ones, and the force that one alone then leaves was taken out of the other two methods' relaxations. Its distances and stretching constants are given for the large supercell in r²SCAN, and for the small one in the other two. ", "In each of those, force constants were calculated for the guest and its first neighbours, and for any far-moved or spin-bearing atoms and their neighbours, by moves of ±0.02 Å, with symmetry used for equivalent atoms. In r²SCAN's small supercell that was done for the nearest 18 atoms, out to about the second neighbours, and every method takes the outer ones' part from there. HSE06 and PBEsol take the change from the small supercell to the large one from r²SCAN. Further out, to about 8 Å, the change in the force constants comes from the defect's strain and the pure crystal's third-order constants.", "Each phonon's rate of scattering is the T-matrix's, which holds to all orders for one defect in an endless crystal (after Mingo and others, 2010). It's averaged over the defect's orientations, multiplied by the concentration, and added to the phonon's other rates. A rate that is given for a frequency is a weighted mean over the phonons within about 12% of it, each scaled to it as the fourth power (or within about 20% and as the square, for the pure crystal's). So near a sharp resonance it can be far from the rate at that very frequency. Mass and bonds interfere, so their separate parts don't add up to the whole. A resonance here is a frequency at which one scattering channel's phase shift rises through an odd multiple of π/2, where that channel scatters as strongly as it can. It may be sharp or very broad, and is counted only if the shift goes on by at least 0.1π before it falls back. The shifts are found with the crystal's spectrum smoothed over about 0.2% of its highest frequency, so a resonance that needs a sharper feature of that spectrum, such as a flat band's edge, isn't counted. In 200 tests on coarser grids of frequencies and wavevectors, 96% gave the same result within 3%. In the others the lowest resonance moved by up to 60%, or was found on only one grid.", "The pure crystal was relaxed in each method, at 0 K and with no thermal expansion. HSE06's was relaxed in r²SCAN with the hybrid's change in the forces and stress added, as found in a supercell of 72 atoms.", "Its harmonic force constants come from moving each atom by ±0.02 Å, in r²SCAN in a supercell of 256 atoms. HSE06's and PBEsol's are those, plus the method's own difference from r²SCAN in 72 atoms. Each supercell has one k-point, away from Γ, and a cutoff of 420 eV. The dipoles' long-range part has VASP's Born charges in PBEsol, and the electronic permittivity in r²SCAN from our DFT code. It's multiplied by 1.02 in HSE06 and 0.92 in PBEsol, as fitted to their distant force constants.", "Its third- and fourth-order constants were fitted to the forces in small, randomly shaken supercells, in r²SCAN and in PBEsol. HSE06 has no fit of its own. It takes r²SCAN's, with the third order multiplied by 1.03, the ratio of the two methods' cubic forces in one shaken supercell.", "The conductivity is the lattice's alone, with three-phonon, four-phonon and natural isotope scattering, and is a mean over directions unless one is named. Relaxation times were summed over a mesh of 3,703 wavevectors, except in the three lowest branches, which our own script summed over 6,000 distinct ones that crowd towards Γ. There the three- and four-phonon rates are interpolated, with the three-phonon ones near Γ calculated on meshes two and four times as fine. For longer waves than were calculated, both are taken to fall as the square of the frequency. What the full solution of the Boltzmann equation adds to the relaxation times' result was taken from a mesh of 1,125 wavevectors, and the tunnelling between branches was added."], "known_error": "This method missed our pass mark against measurements at 300 K. For 11 impurities that give few free carriers, r²SCAN's added thermal resistivity is typically off by a factor of 1.6, either way, where the mark was 1.5. The worst three are off by 2.5 to 3, and the conductivity itself typically by 22%. Of 21 pairs of their samples that differ clearly, 15 are in the right order. A twelfth impurity gave no result. The change in the force constants is cut off beyond the nearest atoms, in every method alike. Against r²SCAN's own forces for a frozen sound wave, on ten dopants, that put the bonds' part of the scattering off by about 10% in the middle of the acoustic band, and by a typical factor of 1.5 (2.7 at worst) at the lowest frequencies tested, either way. Against published calculations of 12 defects, r²SCAN's added resistivity is within 40% for nine. For three shallow dopants it's about two to four times smaller than theirs, which we haven't explained."}, "results": {"r²SCAN": {"mean_conductivity_at_300_K_W_per_m_K": {"pure": 412, "1e17 per cm³": 406, "1e18 per cm³": 376, "1e19 per cm³": 278, "1e20 per cm³": 116, "1e21 per cm³": 30.0}, "defects_per_cm3_that_lower_it_by": {"a tenth": 1.2e+18, "half": 2.8e+19}, "with_1e20_defects_per_cm3": {"fall_at_300_K_percent": 72, "added_thermal_resistivity_at_300_K_m_K_per_kW": 6.2, "conductivity_at_300_K_with_part_of_the_scattering_W_per_m_K": {"the change of mass alone": 148, "the change of the bonds alone": 145}, "other_conductivities_W_per_m_K": {"across c, at 300 K": {"pure": 438, "with_defects": 121}, "along c, at 300 K": {"pure": 360, "with_defects": 107}, "at 200 K": {"pure": 898, "with_defects": 154}, "at 400 K": {"pure": 260, "with_defects": 96.2}, "at 600 K": {"pure": 150, "with_defects": 73.1}, "with boundaries that limit free paths to 20 nm, at 300 K": {"pure": 32.1, "with_defects": 24.6}, "with boundaries that limit free paths to 100 nm, at 300 K": {"pure": 93.8, "with_defects": 51.1}, "with boundaries that limit free paths to 1000 nm, at 300 K": {"pure": 233, "with_defects": 76.7}}, "below_which_half_of_the_heat_is_carried_by_relaxation_times_at_300_K": {"frequency_THz": {"pure": 5.1}, "free_path_nm": {"pure": 700}}, "mean_scattering_rates_of_phonons_at_300_K_per_ns": {"2 THz": {"in_the_pure_crystal": 1.9}, "3 THz": {"in_the_pure_crystal": 6.6}, "4 THz": {"in_the_pure_crystal": 6.6}, "6 THz": {"by_their_mass_alone": 240}, "8 THz": {"by_their_mass_alone": 70, "in_the_pure_crystal": 30}, "12 THz": {"by_their_mass_alone": 65}}}, "lowest_resonance": {"frequency_THz": 2.4}, "the_guest's_neighbours": [{"to": "1 C", "distance_Å": 2.3, "stretching_constant_eV_per_Å2": 8.1}, {"to": "3 C", "distance_Å": 2.31}], "Si's_neighbours_in_the_pure_crystal": [{"to": "4 C", "distance_Å": 1.88, "stretching_constant_eV_per_Å2": 10.2}], "principal_stiffnesses_against_moving_that_atom_alone_eV_per_Å2": {"La": [15.7, 16.8, 19.8], "Si in the pure crystal": [25.7, 26.7, 26.7]}}, "HSE06": {"mean_conductivity_at_300_K_W_per_m_K": {"pure": 454, "1e17 per cm³": 446, "1e18 per cm³": 409, "1e19 per cm³": 293, "1e20 per cm³": 118, "1e21 per cm³": 30.2}, "defects_per_cm3_that_lower_it_by": {"a tenth": 1e+18, "half": 2.3e+19}, "with_1e20_defects_per_cm3": {"fall_at_300_K_percent": 74, "added_thermal_resistivity_at_300_K_m_K_per_kW": 6.3, "conductivity_at_300_K_with_part_of_the_scattering_W_per_m_K": {"the change of mass alone": 155, "the change of the bonds alone": 146}, "other_conductivities_W_per_m_K": {"across c, at 300 K": {"pure": 482, "with_defects": 123}, "along c, at 300 K": {"pure": 396, "with_defects": 109}, "at 200 K": {"pure": 973, "with_defects": 154}, "at 400 K": {"pure": 287, "with_defects": 98.9}, "at 600 K": {"pure": 165, "with_defects": 76.0}, "with boundaries that limit free paths to 20 nm, at 300 K": {"pure": 33.0, "with_defects": 25.2}, "with boundaries that limit free paths to 100 nm, at 300 K": {"pure": 98.2, "with_defects": 52.4}, "with boundaries that limit free paths to 1000 nm, at 300 K": {"pure": 251, "with_defects": 78.3}}, "below_which_half_of_the_heat_is_carried_by_relaxation_times_at_300_K": {"frequency_THz": {"pure": 5.1}, "free_path_nm": {"pure": 820}}, "mean_scattering_rates_of_phonons_at_300_K_per_ns": {"3 THz": {"in_the_pure_crystal": 6.0}, "4 THz": {"in_the_pure_crystal": 5.9}, "8 THz": {"by_their_mass_alone": 70, "in_the_pure_crystal": 30}, "12 THz": {"by_their_mass_alone": 66, "in_the_pure_crystal": 91}}}, "lowest_resonance": {"frequency_THz": 2.2}, "the_guest's_neighbours": [{"to": "1 C"}, {"to": "2 C", "stretching_constant_eV_per_Å2": 10.4}, {"to": "1 C", "distance_Å": 2.31, "stretching_constant_eV_per_Å2": 9.7}], "Si's_neighbours_in_the_pure_crystal": [{"to": "4 C", "distance_Å": 1.88, "stretching_constant_eV_per_Å2": 10.7}], "principal_stiffnesses_against_moving_that_atom_alone_eV_per_Å2": {"La": [15.9, 16.8, 20.3], "Si in the pure crystal": [26.3, 27.4, 27.4]}}, "PBEsol": {"mean_conductivity_at_300_K_W_per_m_K": {"pure": 415, "1e17 per cm³": 408, "1e18 per cm³": 378, "1e19 per cm³": 276, "1e20 per cm³": 112, "1e21 per cm³": 27.9}, "defects_per_cm3_that_lower_it_by": {"a tenth": 1.2e+18, "half": 2.6e+19}, "with_1e20_defects_per_cm3": {"fall_at_300_K_percent": 73, "added_thermal_resistivity_at_300_K_m_K_per_kW": 6.6, "conductivity_at_300_K_with_part_of_the_scattering_W_per_m_K": {"the change of mass alone": 143, "the change of the bonds alone": 132}, "other_conductivities_W_per_m_K": {"across c, at 300 K": {"pure": 440, "with_defects": 117}, "along c, at 300 K": {"pure": 363, "with_defects": 101}, "at 200 K": {"pure": 888, "with_defects": 144}, "at 400 K": {"pure": 262, "with_defects": 93.3}, "at 600 K": {"pure": 151, "with_defects": 71.5}, "with boundaries that limit free paths to 20 nm, at 300 K": {"pure": 31.6, "with_defects": 24.2}, "with boundaries that limit free paths to 100 nm, at 300 K": {"pure": 92.0, "with_defects": 50.3}, "with boundaries that limit free paths to 1000 nm, at 300 K": {"pure": 230, "with_defects": 75.9}}, "below_which_half_of_the_heat_is_carried_by_relaxation_times_at_300_K": {"frequency_THz": {"pure": 4.9}, "free_path_nm": {"pure": 850}}, "mean_scattering_rates_of_phonons_at_300_K_per_ns": {"2 THz": {"in_the_pure_crystal": 2.2}, "3 THz": {"by_their_mass_alone": 17, "in_the_pure_crystal": 6.0}, "4 THz": {"by_their_mass_alone": 180, "in_the_pure_crystal": 5.8}, "6 THz": {"by_their_mass_alone": 170, "in_the_pure_crystal": 23}, "8 THz": {"by_their_mass_alone": 64, "in_the_pure_crystal": 35}, "12 THz": {"by_their_mass_alone": 65}}}, "lowest_resonance": {"frequency_THz": 2.2}, "the_guest's_neighbours": [{"to": "1 C"}, {"to": "3 C", "distance_Å": 2.3, "stretching_constant_eV_per_Å2": 9.4}], "Si's_neighbours_in_the_pure_crystal": [{"to": "4 C", "distance_Å": 1.89, "stretching_constant_eV_per_Å2": 10.3}], "principal_stiffnesses_against_moving_that_atom_alone_eV_per_Å2": {"La": [14.9, 16.3, 19.4], "Si in the pure crystal": [24.6, 25.6, 25.6]}}}, "structure": {"host": {"cell_in_Å": {"r²SCAN": {"a": 3.076, "c": 10.071}, "HSE06": {"a": 3.069, "c": 10.048}, "PBEsol": {"a": 3.079, "c": 10.08}}, "sites_in_r²SCAN": [["Si", "2a", 0.0, 0.0, 0.0], ["Si", "2b", 0.3333, 0.6667, 0.25], ["C", "2a", 0.0, 0.0, 0.1874], ["C", "2b", 0.3333, 0.6667, 0.4381]], "starting_structure": "a calculated one from the Alexandria database"}, "the_guest's_place_in_r²SCAN_as_fractions_of_the_cell": [0.969, 0.938, 0.998], "nearby_atoms_in_r²SCAN_in_Å_from_the_guest_with_x_along_a_and_y_in_the_plane_of_a_and_b": [["La", 0.0, 0.0, 0.0], ["C", 0.0, -2.15, -0.81], ["C", 0.0, 0.2, 2.31], ["C", 1.81, 1.22, -0.72], ["C", -1.82, 1.22, -0.72], ["C", 0.0, 0.14, -3.06], ["Si", 1.6, -2.6, 0.02], ["Si", -1.6, -2.6, 0.02], ["Si", -1.55, -0.71, 2.63], ["Si", 0.0, -1.72, -2.61], ["Si", 1.55, -0.71, 2.63], ["Si", 3.13, 0.2, 0.01], ["Si", -3.13, 0.2, 0.01], ["Si", 1.6, 1.09, -2.52], ["Si", -1.6, 1.09, -2.52], ["Si", -1.57, 2.87, 0.01], ["Si", 1.57, 2.87, 0.01], ["Si", 0.0, 1.98, 2.63]]}, "notes": {"on all the methods": ["These values are for this defect alone, spread at random, with no clusters or precipitates. The higher concentrations may be far more than the crystal can dissolve.", "Scattering by the defect's spin, or by its hopping between equivalent distortions, is left out.", "Spin–orbit coupling is left out.", "In r²SCAN, the added resistivity at 1e20 per cm³ changes by 4.8% without the finest mesh of wavevectors, by relaxation times, and by 2.8% if the second neighbours' own force constants come from the strain alone.", "In the small supercell, one k-point leaves a force of up to 0.49 eV/Å in r²SCAN on the structure that was relaxed with several. So the defect feels its periodic images strongly there, and the other methods' differences from r²SCAN are less sure.", "The pure crystal's own force constants and scattering rates were calculated once beforehand, in 392 core-hours, which the runs below leave out."], "on r²SCAN": ["Left free, it lost some of the symmetry of r²SCAN's structure in the small supercell, but gained only 7 meV by that. The single k-point lacks that symmetry too and is the likely cause, so it was relaxed again with the symmetry held, and that is the structure used."], "on HSE06": ["Force constants that should be equal differ from their mean by up to 0.87 eV/Å², or 3.3% of a host atom's stiffness, so they are rough.", "Left free, it lost some of the symmetry of r²SCAN's structure in the small supercell, but gained under 1 meV by that. The single k-point lacks that symmetry too and is the likely cause, so it was relaxed again with the symmetry held, and that is the structure used."], "on PBEsol": ["Force constants that should be equal differ from their mean by up to 1.05 eV/Å², or 4.3% of a host atom's stiffness, so they are rough.", "Its highest filled level lies only 0.38 eV below the lowest empty one of that spin. The force constants are sensitive to that gap, and phonons may also scatter by exciting the electrons, which is left out.", "Left free, it lost some of the symmetry of r²SCAN's structure in the small supercell, but gained only 1 meV by that. The single k-point lacks that symmetry too and is the likely cause, so it was relaxed again with the symmetry held, and that is the structure used."]}, "run_times": ["r²SCAN relaxation in VASP, 5 runs (72 to 256 atoms): 1,172 to 4,352 s each on 32 vCPUs (AMD EPYC).", "r²SCAN relaxation in VASP (72 atoms): 176 s on 16 vCPUs (Intel Xeon).", "r²SCAN force constants in VASP, 5 runs (72 atoms): 441 to 2,874 s each on 16 vCPUs (AMD EPYC, Intel Xeon).", "the change in the force constants, and the supercell's stability, 7 runs: 1 to 3 s each on 4 vCPUs (AMD EPYC, Intel Xeon).", "r²SCAN force constants in VASP, 8 runs (256 atoms): 3,601 to 6,406 s each on 32 vCPUs (AMD EPYC, Intel Xeon).", "the T-matrix, and the Boltzmann equation in phono3py, 3 runs: 240 to 321 s each on 16 vCPUs (AMD EPYC, Intel Xeon).", "the scattering's phase shifts, for any resonances, 3 runs: 73 to 76 s each on 16 vCPUs (Intel Xeon).", "HSE06 relaxation in VASP, 2 runs (72 atoms): 985 to 1,174 s each on 16 vCPUs (AMD EPYC).", "HSE06 single point, with the orbitals' phases, in VASP (72 atoms): 459 s on 16 vCPUs (Intel Xeon).", "HSE06 force constants in VASP, 6 runs (72 atoms): 1,203 to 4,856 s each on 16 vCPUs (AMD EPYC, Intel Xeon).", "PBEsol relaxation in VASP, 2 runs (72 atoms): 322 to 479 s each on 16 vCPUs (AMD EPYC).", "PBEsol force constants in VASP, 2 runs (72 atoms): 878 to 1,741 s each on 16 vCPUs (AMD EPYC)."]}